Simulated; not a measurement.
{"formula": "DyFeO3", "space_group": "Pnma", "property": "surface energy and band edges", "of": {"face": "(0 0 1)", "termination": "O, with 2 O at 1.02 Å and Dy at 1.94 Å beneath it as cut"}, "method": {"name": "r²SCAN+U (U = 2.5 eV on Fe) on a slab, with HSE06 for the band edges that are marked so", "program": "our DFT code", "known_error": "Magnets with a gap are untested, and on ten faces of other crystals ionisation energies were on average 0.8 eV too low in r²SCAN and 0.4 eV off in HSE06, and up to 1.7 and 1.1 too low. No slab in those tests had a U."}, "notes": ["The slab was started in the crystal's magnetic order, and no other was tried at the face.", "The band edges are the crystal's own, and leave out the face's states in the gap.", "The moments are sizes, for each element's outermost atoms, however deep those lie. Each is within a sphere whose radius is about 0.4 of its atom's shortest bond, so a change in that bond at the face changes the value by that alone.", "The cut isn't flat, but goes round some atoms.", "The cut breaks 18.8 Fe–O (2.00 to 2.01 Å) and 14.1 Dy–O (2.29 to 2.48 Å) bonds per nm², for the two new faces together.", "With a U, the d or f electrons at a face may have several states, and no other was sought.", "The band edges leave out the 4f levels of Dy, which may really lie in the gap and set the ionisation energy or the affinity.", "The slab is bare and stoichiometric. A learned potential (PET-OMat) chose its cut and starting positions, from which r²SCAN+U relaxed it, with its middle held. A reconstruction may have been missed.", "The remaining notes are on the crystal's structure and ground state.", "Dy is calculated as trivalent, with its 4f electrons held in the core, so their moment and levels are left out. Its PAW file is pslibrary's, regenerated with an added f projector that was set by agreement with VASP.", "In our tests on oxides, the gap in r²SCAN with a U missed measured ones by 0.5 eV on average, and was about as often too wide as too narrow.", "r²SCAN+U can choose the wrong magnetic order, or give one to a crystal that really has none."], "caution": "Some of these results are doubtful; see the notes after them.", "values": {"surface_energy_J_per_m2": 1.53, "ionisation_energy_eV": 5.46, "electron_affinity_eV": 2.77, "ionisation_energy_hse06_eV": 6.03, "electron_affinity_hse06_eV": 2.39, "gap_at_face_eV": 2.51, "empty_surface_states_below_conduction_bottom_eV": 0.17, "tensile_surface_stress_averaged_over_directions_N_per_m": 4.4, "outer_atoms_move_out_from_slab_middle_A": {"O": -1.35}, "moment_within_spheres_of_topmost_atoms_μB": {"Fe": 3.78}, "their_moment_within_spheres_in_the_crystal_μB": {"Fe": 3.93}}, "structure": {"cell": {"a": 5.599, "b": 7.617, "c": 5.272}, "sites": [["Dy", "4c", 0.0696, 0.25, 0.4803], ["Fe", "4a", 0, 0, 0], ["O", "4c", 0.4597, 0.25, 0.6132], ["O", "8d", 0.1956, 0.5581, 0.6928]], "relaxed_in": "r²SCAN+U (U = 2.5 eV on Fe)", "starting_structure": "a measured one from the Crystallography Open Database", "slab": {"atoms": 60, "thickness_A": 15.8, "surface_cell": {"a": 5.6, "b": 7.62, "gamma": 90.0}}}, "ground_state": {"method": "r²SCAN+U", "program": "our DFT code", "energy_above_hull_meV_per_atom": 0, "magnetic_order_without_4f_moments": "antiferromagnetic"}, "notes_on_the_results": {"notes": ["Relaxing forms new Fe–O bonds of 2.01 Å in place of severed ones.", "It moves O atoms by up to 2.7 Å, so the values are of a face that has rearranged, and may no longer end as it was cut.", "Another cut of this face gives 1.54 J/m²."]}, "run_times": {"this_property": ["The learned potential PET-OMat, first guess at the structure, which DFT may not use (20 atoms): 14 s on 4 vCPUs (AMD EPYC).", "The learned potential PET-OMat, screening and relaxations of candidate slabs, 4 runs: from 74 s (at most 96 atoms, 1 face) to 4.6 min (at most 96 atoms, 11 faces) on 16 vCPUs, summing to 12 min.", "Our DFT code, r²SCAN+U relaxation in a fixed cell, 8 runs (spin-polarised, cell with vacuum): from 45 s (40 atoms, 9 k-points, 7 steps) to 2.5 min (120 atoms, 6 k-points, 6 steps) on 16 vCPUs (AMD EPYC), summing to 10 min.", "Our DFT code, r²SCAN+U single point, 4 runs (spin-polarised): from 13 s (20 atoms, 60 k-points) to 4.1 min (80 atoms, 6 k-points, cell with vacuum) on 4 vCPUs, summing to 5.2 min.", "Our DFT code, r²SCAN+U single point, 11 runs (spin-polarised, cell with vacuum): from 15 s (40 atoms, 6 k-points) to 1.9 min (120 atoms, 6 k-points) on 16 vCPUs (AMD EPYC), summing to 7.6 min.", "Our DFT code, r²SCAN+U single point with band energies, 4 runs (spin-polarised, cell with vacuum): from 1.7 min (60 atoms, 12 k-points, bands at 22 k-points) to 3.6 min (120 atoms, 6 k-points, bands at 17 k-points) on 16 vCPUs (AMD EPYC), summing to 10 min.", "Our DFT code, r²SCAN+U single point with band energies (20 atoms, 32 k-points, bands at 1 k-point, spin-polarised): 17 s on 4 vCPUs (AMD EPYC).", "Our DFT code, HSE06 single point with band energies (20 atoms, 32 k-points, bands at 1 k-point, spin-polarised): 2.6 min on 16 vCPUs (AMD EPYC).", "Our DFT code, HSE06 single point (80 atoms, 4 k-points, spin-polarised, cell with vacuum): 91 min on 32 vCPUs (AMD EPYC).", "Our DFT code, HSE06 single point, 3 runs (40 atoms, 6 k-points, spin-polarised, cell with vacuum): 23 to 33 min each on 16 vCPUs (AMD EPYC), summing to 88 min.", "Together these used 84 vCPU-hours.", "These runs were for 4 cuts of its faces together."]}}